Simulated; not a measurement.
{"formula": "GaGeSbSe", "space_group": "P3m1", "property": "effective masses", "method": {"name": "r²SCAN+rVV10 without spin–orbit coupling or phonons, as the bare bands' conductivity masses, averaged over each edge's carriers at 300 K", "program": "The DFT code and BoltzTraP2 26.3.1", "known_error": "In our tests against HSE06 with spin–orbit coupling, r²SCAN's mean masses were 8% off for the electrons of 12 semiconductors and 13% off for the holes of nine, which were mostly too light."}, "notes": ["A carrier's mass is the harmonic mean over directions.", "The distance to the next band is the least at one k-point, among the states within 0.1 eV of the edge.", "Spin–orbit coupling on its heavy atoms can change the masses markedly.", "Coordinates of k are in the reciprocal axes of the conventional cell."], "caution": "The crystal's structure or ground state is in some doubt; see the notes after the results.", "values": {"electron_mass_mₑ": 0.18, "electron_masses_by_direction_mₑ": {"in the ab plane": 0.23, "along c": 0.13}, "electron_density_of_states_mass_mₑ": 0.18, "effective_density_of_conduction_states_at_300_K_per_cm3": 2e+18, "conduction_bottom_at": "A", "distance_to_the_next_conduction_band_eV": 1.36, "hole_mass_mₑ": 0.28, "hole_masses_by_direction_mₑ": {"in the ab plane": 0.83, "along c": 0.12}, "hole_density_of_states_mass_mₑ": 0.99, "effective_density_of_valence_states_at_300_K_per_cm3": 2.5e+19, "valence_top_at": "near k = (0.03, 0.04, 0.5)", "distance_to_the_next_valence_band_eV": 0.23}, "structure": {"cell": {"a": 3.956, "c": 8.052}, "sites": [["Ga", "1a", 0, 0, 0], ["Ge", "1a", 0, 0, 0.3001], ["Sb", "1b", "1/3", "2/3", 0.4577], ["Se", "1c", "2/3", "1/3", 0.8701]], "relaxed_in": "r²SCAN+rVV10", "starting_structure": "a calculated one from the Alexandria database"}, "ground_state": {"method": "r²SCAN+rVV10", "program": "dft", "energy_above_hull_meV_per_atom": 73, "magnetic_order": "none"}, "notes_on_the_results": {"notes": ["The remaining notes are on the crystal's structure and ground state.", "In r²SCAN+rVV10, a gap as narrow as this crystal's is often half the real one, or less."]}, "run_times": {"this_property": ["r²SCAN+rVV10 single point with band energies, 7 runs (4 atoms, 243 k-points): from 9 s (bands at 60 k-points) to 29 s (bands at 320 k-points) on 4 vCPUs (AMD EPYC), summing to 98 s.", "BoltzTraP2, band interpolation and Boltzmann transport (4 atoms, 4 bands, 577 irreducible k-points): 47 s on 4 vCPUs (AMD EPYC).", "Together these used 9.7 vCPU-minutes."]}}